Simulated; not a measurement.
{"formula": "Y3Mg3Rh2Zn", "space_group": "P-62m", "property": "Bader charges", "method": {"name": "r²SCAN, with Bader's analysis of the density", "program": "our DFT code", "known_error": "In our tests on over 100 crystals, our DFT code's and VASP's mean charges of an element differed by 0.01 e in the median, and by about 0.3 e at most, in perchlorates, where our DFT code's match a calculation with all the electrons."}, "notes": ["A Bader charge is not an oxidation state: in a salt it's usually smaller, and in an alloy it also counts how the atoms share the space.", "Our own script averages the atoms' charges, and gives any maximum of the density on a bond between two like atoms of a non-metal or metalloid to those atoms.", "Electrons between the atoms, as in an electride, count as an atom's unless the density has a maximum there."], "values": {"mean_charges_e": {"Y": 1.54, "Mg": 1.33, "Rh": -2.87, "Zn": -2.9}, "mean_basin_volumes_Å3": {"Y": 17.1, "Mg": 8.0, "Rh": 37.6, "Zn": 39.3}}, "structure": {"cell": {"a": 7.369, "c": 4.041}, "sites": [["Y", "3f", 0.4195, 0, 0], ["Mg", "3g", 0.7516, 0, 0.5], ["Rh", "2d", "1/3", "2/3", 0.5], ["Zn", "1a", 0, 0, 0]], "relaxed_in": "r²SCAN", "starting_structure": "a calculated one from the Open Quantum Materials Database"}, "ground_state": {"method": "r²SCAN", "program": "our DFT code", "energy_above_hull_meV_per_atom": 30, "magnetic_order": "none"}, "run_times": {"this_property": ["Our DFT code, r²SCAN single point with Bader charges (9 atoms, 637 k-points): 28 s on 4 vCPUs (AMD EPYC)."]}}